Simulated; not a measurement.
{"formula": "Ir2Se3", "space_group": "R-3c", "property": "Seebeck coefficient against doping and temperature", "of": {"carriers": "holes"}, "method": {"name": "Boltzmann equation at a constant relaxation time, on r²SCAN's bands with spin–orbit coupling", "program": "The DFT code and BoltzTraP2 26.3.1", "known_error": "In our tests on 18 doped crystals with gaps under 1 eV in r²SCAN, it missed 76 measured coefficients by 24 μV/K in the median, and nine in ten by under 100."}, "notes": ["BoltzTraP2 interpolated the bands from 187 k-points that symmetry leaves distinct, and misses further points near the edges by about 1 meV.", "The undoped values hang on the gap, and the coefficient above all on the assumption that electrons and holes have the same relaxation time. At 300 K they hold only for a perfect crystal, since a real one's defects can outnumber so few carriers. At 300 K the coefficient can be tens of μV/K off, since the sums count no state over 18 kT from the Fermi level.", "Each mass is that of one parabolic band with as many holes and the same conductivity or Seebeck coefficient. Those are of the holes alone, and count the undoped crystal's own among them.", "The values without an axis are for grains of all orientations side by side.", "While one sign of carrier conducts, the coefficient depends on how the relaxation time changes with energy, and not on its length. The second set of values has scattering in proportion to the density of states, which in doped crystals missed measurements by more, nearly always falling short, and sometimes had the wrong sign.", "Doping only moves the Fermi level in the static crystal's bands, which is crude at 10²¹ per cm³. Phonon drag and polarons are left out, and whether the crystal can be so doped or so heated isn't calculated."], "caution": "Some of these results are doubtful; see the notes after them.", "values": {"net_doping_per_cm3": [1e+18, 1e+19, 1e+20, 1e+21], "seebeck_coefficient_microvolt_per_K": {"300 K": [390, 210, 128, 83], "600 K": [394, 408, 256, 131], "900 K": [61, 230, 321, 163]}, "seebeck_coefficient_with_scattering_by_density_of_states_microvolt_per_K": {"300 K": [306, 123, -4, 42], "600 K": [395, 243, 77, 37], "900 K": [243, 258, 155, 53]}, "seebeck_coefficient_by_axis_microvolt_per_K": {"a": {"300 K": [390, 210, 127, 83], "600 K": [382, 406, 254, 131], "900 K": [48, 220, 319, 162]}, "c": {"300 K": [389, 209, 131, 83], "600 K": [412, 412, 260, 131], "900 K": [81, 246, 325, 165]}}, "conductivity_over_relaxation_time_1e18_per_ohm_m_s": {"300 K": [0.056, 0.52, 3.5, 26], "600 K": [0.052, 0.34, 3.0, 24], "900 K": [0.45, 0.53, 2.5, 21]}, "conductivity_over_relaxation_time_by_axis_1e18_per_ohm_m_s": {"a": {"300 K": [0.05, 0.46, 3.1, 22], "600 K": [0.047, 0.3, 2.6, 21], "900 K": [0.41, 0.47, 2.2, 19]}, "c": {"300 K": [0.068, 0.63, 4.2, 33], "600 K": [0.063, 0.42, 3.7, 30], "900 K": [0.55, 0.65, 3.2, 27]}}, "undoped_seebeck_coefficient_microvolt_per_K": {"300 K": 308, "600 K": 92, "900 K": 38}, "undoped_seebeck_coefficient_with_scattering_by_density_of_states_microvolt_per_K": {"300 K": 853, "600 K": 399, "900 K": 239}, "undoped_seebeck_coefficient_by_axis_microvolt_per_K": {"a": {"300 K": 245, "600 K": 70, "900 K": 25}, "c": {"300 K": 413, "600 K": 126, "900 K": 58}}, "undoped_conductivity_over_relaxation_time_1e18_per_ohm_m_s": {"300 K": 6.6e-05, "600 K": 0.037, "900 K": 0.45}, "undoped_conductivity_over_relaxation_time_by_axis_1e18_per_ohm_m_s": {"a": {"300 K": 6.1e-05, "600 K": 0.034, "900 K": 0.4}, "c": {"300 K": 7.4e-05, "600 K": 0.043, "900 K": 0.54}}, "undoped_carriers_of_each_sign_per_cm3": {"300 K": 800000000000000.0, "600 K": 6.4e+17, "900 K": 9.7e+18}, "fermi_level_below_the_valence_band_top_eV": {"300 K": [-0.05, 0.02, 0.12, 0.25], "600 K": [-0.18, -0.07, 0.06, 0.23], "900 K": [-0.2, -0.17, -0.02, 0.19]}, "conductivity_mass_in_electron_masses": {"300 K": [0.51, 0.55, 0.81, 1.1], "600 K": [0.81, 0.83, 0.94, 1.2], "900 K": [1.1, 1.1, 1.1, 1.3]}, "seebeck_mass_in_electron_masses": {"300 K": [0.45, 0.48, 1.1, 2.9], "600 K": [1.2, 1.2, 1.7, 2.5], "900 K": [1.9, 1.9, 2.0, 2.3]}, "highest_power_factor_over_relaxation_time_1e10_W_per_m_K2_s": {"300 K": 20, "600 K": 42, "900 K": 57}, "doping_at_that_power_factor_per_cm3": {"300 K": 7e+20, "600 K": 9e+20, "900 K": 1e+21}, "seebeck_coefficient_at_that_power_factor_microvolt_per_K": {"300 K": 104, "600 K": 141, "900 K": 163}, "gap_of_these_bands_eV": 0.54}, "structure": {"cell": {"a": 6.32, "c": 16.554}, "sites": [["Ir", "12c", 0, 0, 0.1485], ["Se", "18e", 0.2967, 0, 0.25]], "relaxed_in": "r²SCAN", "starting_structure": "a calculated one from the Alexandria database"}, "ground_state": {"method": "r²SCAN", "program": "dft", "energy_above_hull_meV_per_atom": 47, "magnetic_order": "none"}, "notes_on_the_results": {"notes": ["The undoped crystal's own electrons and holes change the coefficient by 10 μV/K or more up to 10¹⁸ per cm³ at 600 K and up to 10¹⁹ at 900 K, and the second set's often at heavier doping and lower temperature too. Those values hang on the gap, and on giving electrons and holes the same relaxation time. r²SCAN usually makes a gap too narrow. HSE06 gives these bands a gap of 1.07 eV.", "The bands have a gap of 0.54 eV, against a gap of 0.63 eV without spin–orbit coupling.", "Within 0.3 eV of their top, the valence bands have maxima at Γ (one valley).", "The highest power factor is sought among the dopings of 10¹⁷ to 10²¹ per cm³ that give the coefficient the carriers' own sign, and leave the Fermi level within 0.5 eV of the gap. At 900 K it is still rising at one of those limits.", "The remaining notes are on the crystal's structure and ground state.", "At its size, the gap in r²SCAN is typically 20 to 40% too narrow, by our tests, and can be under half the real one."]}, "run_times": {"this_property": ["r²SCAN+SOC single point with band energies, 3 runs (10 atoms, 100 k-points): from 12 s (bands at 35 k-points) to 62 s (bands at 160 k-points) on 16 vCPUs, summing to 92 s.", "BoltzTraP2, band interpolation and Boltzmann transport (10 atoms, 8 bands, 187 irreducible k-points): 6 s on 4 vCPUs (Intel Xeon).", "BoltzTraP2, band interpolation and search for valleys (10 atoms, 8 bands, 187 irreducible k-points): 3 s on 4 vCPUs (Intel Xeon).", "Together these used 25 vCPU-minutes."]}}